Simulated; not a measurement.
{"formula": "TlNiPaS3", "space_group": "Cmcm", "property": "orbital make-up of the electronic states", "method": {"name": "r²SCAN, with Löwdin's projections of the states", "program": "our DFT code", "known_error": "In our tests on 61 crystals, our DFT code and VASP agreed within 0.05 eV on a centre and 1 point on a share nine times in ten, but another choice of orbitals often changes a share by 10 to 60% of itself, and typically moves a centre by 0.1 eV, or by 0.3 for an early metal's d and 0.7 for a metal's p."}, "notes": ["Our DFT code projects the states on free atoms' orbitals, made orthogonal by Löwdin's method, and our own script averages over energy, so counts and shares are approximate.", "A shell's centre is the mean energy of the middle 80% of its filled states, over all its element's atoms, and its marks are the means around their 10% and 90% points. Its count includes its share of the bonds, so a formally empty shell has one too.", "Energies are from the valence-band top, and states are counted down to −12 eV, or −17 for Tl 6s, Tl 6p, Pa 6d and S 3p. A shell may have gaps between its marks, so its centre is a mean and needn't be a level. Weight in a distant band can pull a mark far out, and the centre too.", "In reality the 5f states of Pa are much changed by spin–orbit coupling and by correlation, which are left out, so their figures are only a rough guide.", "The shares of the highest filled and the lowest empty state are means over any states that are degenerate with them. Those within 0.3 eV can differ, since a flatter band nearby can outweigh that state.", "The rest of the states lies in shells that aren't named, such as most elements' outer s, or in no orbital, as between the atoms. Most metals' empty p shells aren't projected on, so their neighbours' counts and shares take in part of that weight.", "The d shell of Pa is wide enough to take in part of the neighbours' states, so its weight in the filled states can be too high.", "These states are calculated without spin–orbit coupling, which would split Tl 6p.", "The remaining notes are on the crystal's structure and ground state.", "Few compounds of Pa have been made, so a missing competing phase is likelier than usual.", "With spin–orbit coupling a gap in r²SCAN is usually too narrow, so it needn't be nearer the real one than the gap without."], "caution": "The crystal's structure or ground state is in some doubt; see the notes after the results.", "values": {"filled_shells": {"Tl 6s": {"electrons_per_atom": 1.9, "centre_eV": -5.16, "lower_mark_eV": -6.8, "upper_mark_eV": -2.7}, "Tl 6p": {"electrons_per_atom": 0.8, "centre_eV": null, "lower_mark_eV": null, "upper_mark_eV": -1.4}, "Ni 3d": {"electrons_per_atom": 8.8, "centre_eV": -1.28, "lower_mark_eV": -3.7, "upper_mark_eV": -0.4}, "Pa 6d": {"electrons_per_atom": 2.9, "centre_eV": null, "lower_mark_eV": null, "upper_mark_eV": -1.1}, "Pa 5f": {"electrons_per_atom": 1.7, "centre_eV": -1.84, "lower_mark_eV": -4.3, "upper_mark_eV": -0.3}, "S 3p": {"electrons_per_atom": 4.4, "centre_eV": -3.85, "lower_mark_eV": -5.6, "upper_mark_eV": -2.0}}, "shares_within_0.3_eV_of_the_valence_band_top_percent": {"Ni 3d": 62, "S 3p": 16, "Pa 5f": 13, "Pa 6d": 4, "Tl 6p": 1, "Tl 6s": 1, "the rest": 2}, "shares_within_0.3_eV_of_the_conduction_band_bottom_percent": {"Pa 5f": 83, "Pa 6d": 6, "Ni 3d": 4, "Tl 6p": 4, "S 3p": 2, "the rest": 2}, "shares_of_the_highest_filled_state_percent": {"Ni 3d": 60, "Pa 5f": 25, "S 3p": 13, "the rest": 2}, "shares_of_the_lowest_empty_state_percent": {"Pa 5f": 82, "Tl 6p": 8, "Ni 3d": 4, "Pa 6d": 3, "S 3p": 1, "the rest": 2}}, "structure": {"cell": {"a": 3.88, "b": 14.194, "c": 10.068}, "sites": [["Tl", "4c", 0, 0.2563, 0.25], ["Ni", "4c", 0, 0.5296, 0.25], ["Pa", "4a", 0, 0, 0], ["S", "4c", 0, 0.9415, 0.25], ["S", "8f", 0, 0.378, 0.5679]], "relaxed_in": "r²SCAN", "starting_structure": "a calculated one from the Alexandria database"}, "ground_state": {"method": "r²SCAN", "program": "our DFT code", "energy_above_hull_meV_per_atom": 0, "magnetic_order": "none"}, "notes_on_the_results": {"notes": ["Part of Tl 6p lies far down, among the s bands, which pull its lower mark down to −13.3 eV, and can pull its centre too, which comes out at −5.34 eV, so neither is given as a value.", "Part of Pa 6d lies far down, among the s bands, which pull its lower mark down to −13.5 eV, and can pull its centre too, which comes out at −5.18 eV, so neither is given as a value.", "The remaining notes are on the crystal's structure and ground state.", "Without spin–orbit coupling, a narrow gap in r²SCAN of a compound of Sb, Te, Hg or Tl can be too wide as well as too narrow."]}, "run_times": {"this_property": ["Our DFT code, r²SCAN single point with density of states (12 atoms, 192 k-points, 1,350-point k-mesh for the density of states): 39 s on 16 vCPUs (AMD EPYC)."]}}